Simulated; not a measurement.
{"formula": "Sc2MnRu5Si2", "space_group": "P4/mbm", "property": "magnetic ground state among collinear orders", "method": {"name": "r²SCAN", "program": "dft", "known_error": "On metals of V to Ni other than oxides and halides in our tests, it told rightly whether a magnet has a net moment or is an antiferromagnet in 82 of 96, made strong magnets' net moments 14% too large on average, and gave moments to 13 of 22 that have no magnetic order. Its competing phases and elements may have used any of our builds. Put on one zero, their energies agreed within 0.13 meV per atom in nine of ten, but about one magnetic run in fifty ended in another state."}, "notes": ["The moments are spins alone, and a site's is that within a sphere whose radius is about 0.4 of its atom's shortest bond.", "A label such as Ru2 counts that element's sites, in the structure's order.", "Plain r²SCAN's moments in the antiferromagnetic metals that we tested were about right where the measured ones are large, but 1 to 2 μB too high where those are about 2 μB or less. Plain r²SCAN also gives moments, small or large, to many metals that have no magnetic order."], "caution": "Some of these results are doubtful; see the notes after them.", "values": {"magnetic_order": "antiferromagnetic", "kind_of_order_is_decided_in_this_method": true, "net_moment_μB_per_formula_unit": 0.0, "site_moments_μB": {"Mn": [3.47, -3.47], "Ru2": [0.17, -0.17, 0.0]}, "list_of_orders": [{"order": "the ground state's order (spins opposed in half of the Mn–Mn pairs at 3.19 Å and all at 6.81 Å)", "energy_meV_per_magnetic_atom": -65}, {"order": "spins opposed in none of the Mn–Mn pairs at 3.19 Å and all at 6.81 Å", "energy_meV_per_magnetic_atom": -46}, {"order": "spins opposed in none of the Mn–Mn pairs at 3.19 Å and half at 6.81 Å", "energy_meV_per_magnetic_atom": -33}, {"order": "spins opposed in half of the Mn–Mn pairs at 3.19 Å and none at 6.81 Å", "energy_meV_per_magnetic_atom": -21}, {"order": "parallel spins", "energy_meV_per_magnetic_atom": 0}, {"order": "spins opposed in all of the Mn–Mn pairs at 3.19 Å and all at 6.81 Å", "energy_meV_per_magnetic_atom": 2.0}]}, "structure": {"cell": {"a": 9.644, "c": 3.18}, "sites": [["Sc", "4g", 0.1715, 0.6715, 0], ["Mn", "2a", 0, 0, 0], ["Ru", "2c", 0, 0.5, 0.5], ["Ru", "8j", 0.0675, 0.2038, 0.5], ["Si", "4g", 0.3702, 0.8702, 0]], "relaxed_in": "r²SCAN", "starting_structure": "a calculated one from the Alexandria database"}, "ground_state": {"method": "r²SCAN", "program": "dft", "energy_above_hull_meV_per_atom": 30}, "notes_on_the_results": {"notes": ["By their coarse meshes of k-points, the list's energies can be several meV off.", "Spins are opposed in half of the Mn–Mn pairs at 3.18 Å.", "This is the lowest state found from eight collinear starts. The list's distances and energies, per Mn, are from rougher runs with fewer k-points, on the structure relaxed from parallel spins. With the two compared states relaxed and with the full k-points, this state lies 75 meV per Mn below parallel spins. The list leaves out further states, from +4.6 up.", "In its magnetic order, a distortion shifts atoms by up to 0.02 Å, which is averaged out in the structure that is given."]}}